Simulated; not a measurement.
{"formula": "KMo3O9", "space_group": "C2/m", "property": "an insulator's optical gap, which is its quasiparticle gap less the exciton's binding", "method": {"name": "G₀W₀ with the Wannier–Mott model, starting from the crystal as relaxed in r²SCAN", "program": "dft", "as_run": ["Optical gap by G₀W₀, with the Wannier–Mott model in place of the Bethe–Salpeter equation, in the DFT code, from r²SCAN's states on its structure from r²SCAN. Spin–orbit coupling, phonons and the ions' screening are left out."], "by_quantity": ["optical gap: G₀W₀ and the Wannier–Mott model, for the lowest exciton, which may be dark or indirect; with the binding by the Wannier–Mott model"], "in_general": "The lowest singlet exciton's binding energy is taken off G₀W₀'s gap from r²SCAN, which copper can make 1 eV too low. Spin–orbit coupling, phonons and the ions' screening are left out. The result missed 45 measured optical gaps above 3 eV by 0.4 eV on average, against HSE06's 0.8. It was 0.3 eV too high in d⁰ and f⁰ oxides under 5 eV, probably partly because our basis is incomplete, and averaged 0.3 too low above 5 eV. The DFT code calculates the quasiparticle levels and solves the equation. Our own scripts extrapolate both in k-points and basis, subtract the binding from the gap, and use the Wannier–Mott formula for an exciton that is too wide.", "caveats": ["No parameter was fitted to measurement, but r²SCAN is G₀W₀'s usual start here because it came nearest to measured gaps in tests, which may have included this crystal."]}, "notes": ["Optical gap by G₀W₀, with the Wannier–Mott model in place of the Bethe–Salpeter equation, in the DFT code, from r²SCAN's states on its structure from r²SCAN. Spin–orbit coupling, phonons and the ions' screening are left out."], "caution": "Some of these results are doubtful; see the notes after them.", "structure": {"cell": {"a": 14.605, "b": 7.658, "c": 6.397, "beta": 92.57}, "sites": [["K", "4i", 0.1896, 0, 0.8379], ["Mo", "4i", 0.3765, 0, 0.3617], ["Mo", "8j", 0.0602, 0.2402, 0.2663], ["O", "4g", 0, 0.2408, 0], ["O", "4i", 0.0384, 0, 0.2955], ["O", "4i", 0.2755, 0, 0.4841], ["O", "4i", 0.3481, 0, 0.1012], ["O", "4i", 0.461, 0, 0.6951], ["O", "8j", 0.0829, 0.2632, 0.5865], ["O", "8j", 0.17, 0.2373, 0.1988]], "relaxed_in": "r²SCAN", "starting_structure": "a measured one from the Crystallography Open Database"}, "values": {"optical_gap_by_G₀W₀_and_the_Wannier–Mott_model_in_eV": "1.15 (with the binding by the Wannier–Mott model)", "energy_of_the_lowest_direct_exciton_by_G₀W₀_and_the_Wannier–Mott_model_in_eV": 1.22, "excess_of_the_least_direct_gap_over_the_band_gap_by_G₀W₀_before_the_exciton_in_eV": 0.07, "binding_energy_of_the_exciton_that_the_optical_gap_counts_in_eV": "0.24 (by the Wannier–Mott model)", "band_gap_by_G₀W₀_before_the_exciton_in_eV": 1.39, "is_found_to_have_a_dark_or_weak_lowest_exciton_with_no_bright_line_within_0.4_eV_(counted_as_no_if_its_brightness_isn't_calculated)": false}, "notes_on_the_results": {"notes": ["Band gap by G₀W₀: 1.39 eV, indirect, from the zone-boundary point k = (0.5, 0.5, 0) to the zone-boundary point k = (0.5, 0.5, −0.5). The least direct gap is 1.46 eV, at the zone-boundary point k = (0.5, 0.5, 0). Here k is in the reciprocal axes of the conventional cell.", "The exciton is too wide for the equation's k-meshes, so its binding there isn't settled. The Wannier–Mott model stands in, with r²SCAN's masses and an electronic permittivity of 7.16 by perturbation theory. It gives a binding energy of 0.24 eV. These bands suit that model poorly, so the value is rough. The exciton's brightness isn't calculated.", "Optical gap: 1.15 eV, with a numerical error of about 0.14 eV. The binding energy is taken off the band gap, which lies a little under the least direct one."], "on_the_method": {"caveats": ["The exciton is too wide for the equation's k-meshes, so its binding there isn't settled. The Wannier–Mott model stands in, with r²SCAN's masses and an electronic permittivity of 7.16 by perturbation theory. It gives a binding energy of 0.24 eV. These bands suit that model poorly, so the value is rough."], "uncertainty_of_the_calculation": {"optical gap": "0.14 eV"}}}, "run_times": {"this_calculation": ["G₀W₀@r²SCAN quasiparticle energies with their ground state, 3 runs (26 atoms): from 22 s (9 k-points, 916 bands, 100 eV screening cutoff) to 87 s (2 k-points, 3,507 bands, 260 eV screening cutoff) on 16 vCPUs (AMD EPYC), summing to 2.2 min.", "G₀W₀@r²SCAN quasiparticle energies with their ground state, 3 runs (26 atoms, 2 k-points): from 14 s (916 bands, 100 eV screening cutoff) to 50 s (1,825 bands, 165 eV screening cutoff) on 4 vCPUs (AMD EPYC), summing to 92 s.", "r²SCAN single point with band energies, 4 runs (26 atoms): from 7 s (120 k-points, bands at 1 k-point) to 16 s (120 k-points, bands at 53 k-points) on 16 vCPUs (AMD EPYC), summing to 42 s.", "r²SCAN DFPT permittivity and Born charges with their ground state (26 atoms, 240 k-points, 576-point k-mesh for the field's response in a reduced basis): 12 min on 32 vCPUs (AMD EPYC).", "BSE@r²SCAN singlet and triplet excitons with their ground state and RPA screening, 4 runs (26 atoms, 1 valence and 12 conduction bands, 287 empty bands in the screening, 50 eV screening cutoff): from 20 s (2×2×2 k-mesh) to 4.3 min (48 k-points) on 16 vCPUs, summing to 9.0 min.", "Together these used 9.9 vCPU-hours."]}}